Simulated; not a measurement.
{"formula": "Bi12TiO20", "space_group": "I23", "property": "point defect", "of": {"defect": "Al on Ti's site"}, "method": {"name": "HSE06 supercell at one k-point, with the atoms held where r²SCAN left them after a search in PBEsol, and corrected for its size", "program": "VASP 6.6.1, with our DFT code for the band gap and the permittivities, and pydefect 0.10.1 for the correction", "known_error": "Only two deep acceptors' levels were checked, which were 0.06 and 0.13 eV deeper than measured; it binds localised holes less deeply than our study in r²SCAN, by up to 2 eV in the widest gaps."}, "notes": ["Charges from +1 to −1 were calculated, in a supercell of 66 atoms whose images lie 10.2 Å apart. There, at one mean-value k-point, away from Γ, VASP relaxed nine defect structures with PBEsol, and then, with r²SCAN, the best at each charge that the defect held. A relaxation stops, often at its first step in the second functional, once it is predicted to gain under 4 meV more in the first or 8 meV in the second, and that gain is counted. One that runs out of steps may have up to 50 meV left. The size correction (after Kumagai and Oba) uses a static permittivity of 42.", "This Al has no valence electron left to give once the defect's charge is −1, so at +1 the further holes are on the host's atoms. Only the nearest neighbours are listed, so longer bonds may be left out.", "In such a compound of Bi and Ti, HSE06's gap may be too wide as well as too narrow, and the levels' depths err with it.", "The remaining notes are on the crystal's structure and ground state.", "With spin–orbit coupling a gap in r²SCAN is usually too narrow, so it needn't be nearer the real one than the gap without."], "caution": "Some of these results are doubtful; see the notes after them.", "values": {"host_band_gap_eV": 3.53, "stable_charges": [1, -1], "further_charges_may_be_stable": true, "transition_levels": [{"charges": "+1/-1", "above_valence_band_eV": 0.52, "below_conduction_band_eV": 3.01}]}, "structure": {"cell": {"a": 10.216}, "sites": [["Bi", "24f", 0.0159, 0.1769, 0.3189], ["Ti", "2a", 0, 0, 0], ["O", "8c", 0.1932, 0.1932, 0.1932], ["O", "8c", 0.3967, 0.3967, 0.3967], ["O", "24f", 0.0125, 0.3667, 0.7479]], "relaxed_in": "r²SCAN", "starting_structure": "a calculated one from the Materials Project"}, "ground_state": {"method": "r²SCAN", "program": "our DFT code", "energy_above_hull_meV_per_atom": 0, "magnetic_order": "none"}, "notes_on_the_results": {"notes": ["VASP then ran HSE06 on four of the defect's structures and on the perfect cell, with the atoms held. Those are the states that were stable in r²SCAN or might become so, and the hybrid hasn't tested any other charge. The valence-band top is the perfect cell's highest level, moved by r²SCAN's step from its k-point to the true top, and the gap of 3.5 eV is HSE06's by our DFT code. These values leave out spin–orbit coupling, which narrows the ground state's gap by 0.29 eV.", "As the Fermi level rises through the gap, the defect's charge goes from +1 to −1. (+1/−1) lies 0.52 eV above the valence-band top and 3.01 eV below the conduction-band bottom. It takes more than one electron at once, but there the charge 0 lies 0.10 eV higher, so near that a negative U isn't shown.", "Counting from the valence-band top, the study from r²SCAN's energies, in the same gap, has (+1/0) unsettled at 0.15 eV; (0/−1) at 0.51 eV. That study's energy at a charge of 0 isn't plain r²SCAN's, whose self-interaction tends to spread a carrier. The trapped hole's energy is taken from its orbital, as calculated in the same structure without that carrier.", "At a charge of −1, it has 4 O at 1.81 Å, where Ti had 4 O at 1.83 Å. At a charge of +1, it has 4 O at 1.73 to 1.82 Å, where Ti had 4 O at 1.83 Å, and lies 0.4 Å off the site, and 2 O atoms have moved 0.7 to 0.8 Å off their sites, and two O have formed a bond of 1.57 Å.", "With self-interaction taken out, the study in r²SCAN traps a hole 0.51 eV from the valence-band top, at a charge of 0. Methods can differ by half an eV or more on such a carrier, even on one structure.", "The remaining notes are on the crystal's structure and ground state.", "The ground state's band edges weren't searched for again with spin–orbit coupling, so its gap with that may be too wide.", "Without spin–orbit coupling, a wide gap in r²SCAN of an oxide of Bi is typically within about 10% of the measured edge of absorption."]}, "run_times": {"this_property": ["Our DFT code, r²SCAN single point (33 atoms, 5×5×5 k-mesh): 18 s on 16 vCPUs (AMD EPYC).", "Our DFT code, HSE06 single point with band energies (33 atoms, 3×3×3 k-mesh, bands at 2 k-points): 2.4 min on 16 vCPUs (AMD EPYC).", "Our DFT code, r²SCAN single point with band energies (33 atoms, 32 k-points, bands at 4 k-points): 29 s on 4 vCPUs (AMD EPYC).", "Our DFT code, r²SCAN DFPT Γ-point phonons, permittivity and Born charges with their ground state (33 atoms, 3×3×3 k-mesh, further k-points of its own for the field's response): 3.2 min on 16 vCPUs (AMD EPYC).", "pydefect, finite-size charge corrections, 16 runs: 2 to 5 s each on 4 vCPUs (AMD EPYC), summing to 44 s.", "Its runs, timed or not, include those on the perfect crystal, and the semilocal search for the defect's structures."]}}